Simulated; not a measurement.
{"formula": "ThNiIn", "space_group": "P-62m", "property": "relaxed structure and formation energy", "method": {"name": "r²SCAN", "program": "our DFT code", "known_error": "On alloys and other crystals with few anions or none in our tests, it missed measured formation enthalpies by 0.05 eV per atom and volumes by 1.5% on average. Its competing phases and elements may have used one too. Put on one zero, their energies agreed within 0.13 meV per atom in nine of ten, but about one magnetic run in fifty ended in another state."}, "notes": ["A learned potential took the relaxation's first steps, and DFT finished it. No distortion of lower symmetry was looked for, except any that an order of spins or orbitals brings, so the crystal may be unstable against one.", "The values with spin–orbit coupling rest on a further run, with no atom moved. All the others leave it out. In our tests on ThN and ThTe, the coupling raised the formation energy by 0.01 eV per atom in our DFT code, but by 0.06 and 0.03 in VASP.", "The hull is built from a list of measured and predicted phases of these elements, in the same method. Most of those were relaxed by a learned potential and then loosely by DFT, which in a few left the potential's cell as it was.", "In our tests the cohesive energies of 22 transition metals missed by 0.4 eV per atom on average, and a compound carries its elements' errors in proportion.", "In our tests the cohesive energies of Th to Cm missed by up to 1 eV per atom.", "The states at the Fermi level are averaged over about 0.1 eV.", "A label such as Ni1 counts that element's sites, in the structure's order.", "The formation energy is relative to fcc Th, ferromagnetic fcc Ni and tetragonal In.", "Our list of phases has no other structure of this formula, so none was compared.", "Thorium has no stable isotope, so this crystal is radioactive."], "values": {"formation_energy_eV_per_atom": -0.522, "energy_above_hull_meV_per_atom": 0, "cohesive_energy_eV_per_atom": 4.85, "band_gap_eV": 0.0, "states_at_fermi_level_per_eV_per_atom": 0.51, "unenhanced_sommerfeld_coefficient_mJ_per_K2_per_mol_of_atoms": 1.19, "density_g_per_cm3": 10.47, "volume_Å3_per_atom": 21.43, "magnetic_order": "none", "formation_energy_with_spin_orbit_eV_per_atom": -0.535, "band_gap_with_spin_orbit_eV": 0.0, "states_at_fermi_level_with_spin_orbit_per_eV_per_atom": 0.51, "dimensions_of_bonding": 3, "is_polar": false, "nearest_neighbours_Å": {"Ni–In": 2.73, "Th–Ni": 3.02}, "neighbours": {"Th": "5 Ni (4 at 3.02 and 1 at 3.06 Å), 6 In (2 at 3.24 and 4 at 3.38 Å) and 4 Th at 3.81 Å", "Ni1": "6 In at 2.73 Å and 3 Th at 3.06 Å", "Ni2": "3 In at 2.83 Å and 6 Th at 3.02 Å", "In": "4 Ni (2 at 2.73 and 2 at 2.83 Å), 2 In at 3.07 Å and 6 Th (2 at 3.24 and 4 at 3.38 Å)"}, "lowest_mixture_of_other_formulas": [{"formula": "Th2Ni2In", "space_group": "P4/mbm", "share_of_atoms": 0.625, "formation_energy_eV_per_atom": -0.529, "structure_is_by_analogy": true}, {"formula": "ThNi2In2", "space_group": "C2/m", "share_of_atoms": 0.208, "formation_energy_eV_per_atom": -0.431, "structure_is_from": "Alexandria"}, {"formula": "ThIn3", "space_group": "Pm-3m", "share_of_atoms": 0.167, "formation_energy_eV_per_atom": -0.455, "structure_is_from": "the Materials Project"}], "energy_above_that_mixture_meV_per_atom": -26}, "structure": {"cell": {"a": 7.325, "c": 4.15}, "sites": [["Th", "3f", 0.4182, 0, 0], ["Ni", "1a", 0, 0, 0], ["Ni", "2d", "1/3", "2/3", 0.5], ["In", "3g", 0.7577, 0, 0.5]], "relaxed_in": "r²SCAN", "before_relaxation": {"source": "a calculated one from the Materials Project", "space_group": "P-62m", "cell": {"a": 7.337, "c": 4.141}, "sites": [["Th", "3f", 0.4181, 0, 0], ["Ni", "1a", 0, 0, 0], ["Ni", "2d", "1/3", "2/3", 0.5], ["In", "3g", 0.7576, 0, 0.5]]}}, "notes_on_the_results": {"notes": ["The relaxed crystal is itself among the listed phases, one from the Materials Project, and the Materials Project or the COD lists a sample in its space group.", "No lower state came from starting with parallel or opposed spins."]}, "run_times": {"relaxation_and_ground_state": ["Our DFT code, r²SCAN single point, 10 runs (9 atoms): from 14 s (225 k-points, light settings) to 35 s (225 k-points, spin-polarised, light settings) on 4 vCPUs (AMD EPYC), summing to 3.5 min.", "Our DFT code, r²SCAN single point, 4 runs (18 atoms, spin-polarised, light settings): from 22 s (5×5×5 k-mesh) to 69 s (162 k-points) on 16 vCPUs (AMD EPYC), summing to 3.0 min.", "Our DFT code, r²SCAN relaxation (9 atoms, 225 k-points, 4 steps): 18 s on 4 vCPUs (AMD EPYC).", "Our DFT code, r²SCAN single point with band energies (9 atoms, 270 k-points, bands at 120 k-points): 15 s on 16 vCPUs (AMD EPYC).", "Our DFT code, r²SCAN single point with density of states (9 atoms, 112 k-points, 896-point k-mesh for the density of states): 25 s on 4 vCPUs (AMD EPYC).", "Our DFT code, r²SCAN+SOC single point with density of states (9 atoms, 112 k-points, 896-point k-mesh for the density of states): 28 s on 16 vCPUs (AMD EPYC).", "Together these used 77 vCPU-minutes."]}}